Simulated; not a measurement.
{"formula": "KTlSnBr6", "space_group": "P-31c", "property": "relaxed structure and formation energy", "method": {"name": "r²SCAN+rVV10", "program": "our DFT code"}, "notes": ["A learned potential took the relaxation's first steps, and DFT finished it. No distortion of lower symmetry was looked for, except any that an order of spins or orbitals brings, so the crystal may be unstable against one.", "The values with spin–orbit coupling rest on a further run, with no atom moved. All the others leave it out. In our tests on six compounds, our DFT code and VASP differed by 0.01 eV per atom on average in the coupling's effect on the formation energy.", "The hull is built from a list of measured and predicted phases of these elements, in the same method. Most of those were relaxed by a learned potential and then loosely by DFT, which in a few left the potential's cell as it was.", "Without spin–orbit coupling, which lowers free atoms of Tl, Pb, Bi and Po, the cohesive energy is too high.", "The formation energy is relative to bcc K, hcp Tl, grey Sn and solid Br₂.", "Our list of phases has no other structure of this formula, so none was compared.", "Without spin–orbit coupling, the gap in r²SCAN+rVV10 of a halide of Tl or Pb is typically about 10% too narrow."], "values": {"formation_energy_eV_per_atom": -1.051, "energy_above_hull_meV_per_atom": 79, "cohesive_energy_eV_per_atom": 2.79, "band_gap_eV": 1.81, "gap_is_direct": false, "least_direct_gap_eV": 2.05, "density_g_per_cm3": 4.27, "volume_Å3_per_atom": 36.33, "magnetic_order": "none", "formation_energy_with_spin_orbit_eV_per_atom": -1.029, "band_gap_with_spin_orbit_eV": 1.78, "least_direct_gap_with_spin_orbit_eV": 2.02, "dimensions_of_bonding": 3, "is_polar": false, "nearest_neighbours_Å": {"Sn–Br": 2.63, "K–Br": 3.26, "Tl–Br": 3.27}, "neighbours": {"K": "6 Br at 3.26 Å", "Tl": "6 Br at 3.27 Å [TlBr₆ octahedron, angles 81 to 99°]", "Sn": "6 Br at 2.63 Å [SnBr₆ octahedron]", "Br": "1 Sn at 2.63 Å, 1 K at 3.26 Å and 1 Tl at 3.27 Å"}, "lowest_mixture_of_other_formulas": [{"formula": "K2SnBr6", "space_group": "P2_1/c", "share_of_atoms": 0.5, "formation_energy_eV_per_atom": -1.362, "structure_is_from": "the Materials Project"}, {"formula": "Tl2SnBr6", "space_group": "P2_1/c", "share_of_atoms": 0.5, "formation_energy_eV_per_atom": -0.897, "structure_is_from": "Alexandria"}], "energy_above_that_mixture_meV_per_atom": 79}, "structure": {"cell": {"a": 7.831, "c": 12.314}, "sites": [["K", "2c", "1/3", "2/3", 0.25], ["Tl", "2b", 0, 0, 0], ["Sn", "2d", "2/3", "1/3", 0.25], ["Br", "12i", 0.0605, 0.3938, 0.6258]], "relaxed_in": "r²SCAN+rVV10", "before_relaxation": {"source": "a calculated one from the Alexandria database", "space_group": "P-31c", "cell": {"a": 7.96, "c": 12.861}, "sites": [["K", "2c", "1/3", "2/3", 0.25], ["Tl", "2b", 0, 0, 0], ["Sn", "2d", "2/3", "1/3", 0.25], ["Br", "12i", 0.0617, 0.395, 0.6291]]}}, "notes_on_the_results": {"notes": ["Through its 6 Br, Tl shares corners with 6 Sn. Through its 6 Br, Sn shares corners with 6 Tl. That count leaves out K.", "No moments survive from a start with parallel spins.", "The band gap is indirect, from Γ to M. The least direct gap lies at Γ."], "on_the_method": {"known_error": "On compounds with a large volume per atom in our tests, it missed measured formation enthalpies by 0.06 eV per atom and volumes by 1.7% on average. Its competing phases and elements may have used any of our builds. Put on one zero, their energies agreed within 0.13 meV per atom in nine of ten, but about one magnetic run in fifty ended in another state."}}, "run_times": {"relaxation_and_ground_state": ["The learned potential PET-MAD, first guess at the structure, which DFT may not use (18 atoms): 10 s on 4 vCPUs (Intel Xeon).", "Our DFT code, r²SCAN+rVV10 single point, 2 runs (18 atoms): 11 s (12 k-points) and 19 s (18 k-points, spin-polarised) on 4 vCPUs (Intel Xeon).", "Our DFT code, r²SCAN+rVV10 relaxation, 2 runs (18 atoms): 8 s (75 k-points, 2 steps) and 9 s (18 k-points, 6 steps) on 16 vCPUs (Intel Xeon).", "Our DFT code, r²SCAN+rVV10 single point with band energies, 2 runs (18 atoms, 18 k-points): 9 s (bands at 33 k-points) and 10 s (bands at 30 k-points) on 16 vCPUs (Intel Xeon).", "Our DFT code, r²SCAN+rVV10+SOC single point with band energies (18 atoms, 12 k-points, bands at 9 k-points): 15 s on 16 vCPUs (Intel Xeon).", "Together these used 16 vCPU-minutes."]}}